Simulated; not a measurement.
{"series": "A free film of a compound in the phase antipolar orthorhombic (Pbca) with (001) faces, 6 layers of cations thick, at its crystal's own lattice, bare, doped with 1 × (1 Ti for the host's cation) in the cell", "what_changes": "the compound", "about": "These values are gathered from the members' own records, and the series may have further members that aren't given here. A pair of members is compared in the methods that have both. The methods disagree on it if two put it in opposite orders, each by more than any stated margin, and it's otherwise too close to tell if one is within that margin. Signs are counted likewise. A percentage is null where the mean size is within the margin. Agreement between methods doesn't show that they're right.", "quantities": [{"quantity": "the segregation energy from the middle to the top layer, in eV for each atom of the first-named dopant", "methods_and_checks": ["Single points, in VASP unless another code is named, on r²SCAN+rVV10 structures that the learned potential PET-MAD searched, at 0 K with static nuclei. One-shot HSE06 is HSE06's energy and levels on r²SCAN+rVV10's orbitals, without self-consistency. Each member is in the lowest form that was found to keep its phase and its dopants' depth, and their sites in those needn't be alike. r²SCAN+rVV10's segregation energies, against 4 estimated from annealed surfaces (Y in ZrO2 and Al2O3, Ca in MgO and Mg in Al2O3): 143% off on average (our mark is 50%), and 3 are too large in size; 4 of 4 have the right sign. This missed our marks. Their trends across dopants, and the solution energies, are unchecked. A search with twice the effort, from another seed, found a lower form, by over 0.05 eV a cell, in 3 of 35 of the dopants' depths that keep their phase. The largest gain was 1.05 eV a cell, or 70% of their mean solution energy."], "members": [{"member": "HfO2", "note": "Its record lists doubts. Both faces are grooved, as each outer plane has only half of its cations, in ridges. The layers here are equal groups of cations in order of height, so the top one is the ridge and half of the plane under it, and the second has the rest of that plane and half of the next. The middle has that one's other half, so a dopant there can lie as near a face as one in the second layer. Depths count from halfway up the ridge.", "r²SCAN+rVV10": -1.098, "r²SCAN": -1.047, "PBEsol": -0.982, "LDA": -1.075, "one-shot HSE06": -1.067}, {"member": "ZrO2", "note": "Its record lists doubts. Both faces are grooved, as each outer plane has only half of its cations, in ridges. The layers here are equal groups of cations in order of height, so the top one is the ridge and half of the plane under it, and the second has the rest of that plane and half of the next. The middle has that one's other half, so a dopant there can lie as near a face as one in the second layer. Depths count from halfway up the ridge.", "r²SCAN+rVV10": -0.959, "r²SCAN": -0.911, "PBEsol": -0.854, "LDA": -0.971, "one-shot HSE06": -0.953}, {"member": "Hf0.5Zr0.5O2", "note": "Its record lists doubts. Both faces are grooved, as each outer plane has only half of its cations, in ridges. The layers here are equal groups of cations in order of height, so the top one is the ridge and half of the plane under it, and the second has the rest of that plane and half of the next. The middle has that one's other half, so a dopant there can lie as near a face as one in the second layer. Depths count from halfway up the ridge.", "r²SCAN+rVV10": -1.116, "r²SCAN": -1.034, "PBEsol": -0.942, "LDA": -1.073, "one-shot HSE06": -1.036}], "agreement": {"margin": 0.03, "all methods": {"on_each_member's_sign": {"agree": 3, "disagree": 0}, "on_each_pair's_order": {"agree": 2, "disagree": 0, "too_close_to_tell": 1}}, "r²SCAN against r²SCAN+rVV10": {"on_each_member's_sign": {"agree": 3, "disagree": 0}, "on_each_pair's_order": {"agree": 2, "disagree": 0, "too_close_to_tell": 1}, "mean_difference": 0.0603, "mean_absolute_difference_as_percent_of_the_mean_size": 5.7, "mean_absolute_difference_in_changes_between_members_as_percent_of_their_mean_size": 21.7}, "PBEsol against r²SCAN+rVV10": {"on_each_member's_sign": {"agree": 3, "disagree": 0}, "on_each_pair's_order": {"agree": 2, "disagree": 0, "too_close_to_tell": 1}, "mean_difference": 0.132, "mean_absolute_difference_as_percent_of_the_mean_size": 12.4, "mean_absolute_difference_in_changes_between_members_as_percent_of_their_mean_size": 43.9}, "LDA against r²SCAN+rVV10": {"on_each_member's_sign": {"agree": 3, "disagree": 0}, "on_each_pair's_order": {"agree": 2, "disagree": 0, "too_close_to_tell": 1}, "mean_difference": 0.018, "mean_absolute_difference_as_percent_of_the_mean_size": 2.5, "mean_absolute_difference_in_changes_between_members_as_percent_of_their_mean_size": 35.0}, "one-shot HSE06 against r²SCAN+rVV10": {"on_each_member's_sign": {"agree": 3, "disagree": 0}, "on_each_pair's_order": {"agree": 2, "disagree": 0, "too_close_to_tell": 1}, "mean_difference": 0.039, "mean_absolute_difference_as_percent_of_the_mean_size": 3.7, "mean_absolute_difference_in_changes_between_members_as_percent_of_their_mean_size": 47.1}}}, {"quantity": "the segregation energy from the middle to the second layer, in eV for each atom of the first-named dopant", "methods_and_checks": ["Single points, in VASP unless another code is named, on r²SCAN+rVV10 structures that the learned potential PET-MAD searched, at 0 K with static nuclei. One-shot HSE06 is HSE06's energy and levels on r²SCAN+rVV10's orbitals, without self-consistency. Each member is in the lowest form that was found to keep its phase and its dopants' depth, and their sites in those needn't be alike. r²SCAN+rVV10's segregation energies, against 4 estimated from annealed surfaces (Y in ZrO2 and Al2O3, Ca in MgO and Mg in Al2O3): 143% off on average (our mark is 50%), and 3 are too large in size; 4 of 4 have the right sign. This missed our marks. Their trends across dopants, and the solution energies, are unchecked. A search with twice the effort, from another seed, found a lower form, by over 0.05 eV a cell, in 3 of 35 of the dopants' depths that keep their phase. The largest gain was 1.05 eV a cell, or 70% of their mean solution energy."], "members": [{"member": "HfO2", "note": "Its record lists doubts. Both faces are grooved, as each outer plane has only half of its cations, in ridges. The layers here are equal groups of cations in order of height, so the top one is the ridge and half of the plane under it, and the second has the rest of that plane and half of the next. The middle has that one's other half, so a dopant there can lie as near a face as one in the second layer. Depths count from halfway up the ridge.", "r²SCAN+rVV10": -0.256, "r²SCAN": -0.215, "PBEsol": -0.168, "LDA": -0.236, "one-shot HSE06": -0.338}, {"member": "ZrO2", "note": "Its record lists doubts. Both faces are grooved, as each outer plane has only half of its cations, in ridges. The layers here are equal groups of cations in order of height, so the top one is the ridge and half of the plane under it, and the second has the rest of that plane and half of the next. The middle has that one's other half, so a dopant there can lie as near a face as one in the second layer. Depths count from halfway up the ridge.", "r²SCAN+rVV10": -0.291, "r²SCAN": -0.236, "PBEsol": -0.205, "LDA": -0.295, "one-shot HSE06": -0.359}, {"member": "Hf0.5Zr0.5O2", "note": "Its record lists doubts. Both faces are grooved, as each outer plane has only half of its cations, in ridges. The layers here are equal groups of cations in order of height, so the top one is the ridge and half of the plane under it, and the second has the rest of that plane and half of the next. The middle has that one's other half, so a dopant there can lie as near a face as one in the second layer. Depths count from halfway up the ridge.", "r²SCAN+rVV10": -0.324, "r²SCAN": -0.28, "PBEsol": -0.223, "LDA": -0.285, "one-shot HSE06": -0.393}], "agreement": {"margin": 0.03, "all methods": {"on_each_member's_sign": {"agree": 3, "disagree": 0}, "on_each_pair's_order": {"agree": 1, "disagree": 0, "too_close_to_tell": 2}}, "r²SCAN against r²SCAN+rVV10": {"on_each_member's_sign": {"agree": 3, "disagree": 0}, "on_each_pair's_order": {"agree": 2, "disagree": 0, "too_close_to_tell": 1}, "mean_difference": 0.0467, "mean_absolute_difference_as_percent_of_the_mean_size": 16.1, "mean_absolute_difference_in_changes_between_members_as_percent_of_their_mean_size": 20.6}, "PBEsol against r²SCAN+rVV10": {"on_each_member's_sign": {"agree": 3, "disagree": 0}, "on_each_pair's_order": {"agree": 2, "disagree": 0, "too_close_to_tell": 1}, "mean_difference": 0.0917, "mean_absolute_difference_as_percent_of_the_mean_size": 31.6, "mean_absolute_difference_in_changes_between_members_as_percent_of_their_mean_size": 22.1}, "LDA against r²SCAN+rVV10": {"on_each_member's_sign": {"agree": 3, "disagree": 0}, "on_each_pair's_order": {"agree": 2, "disagree": 0, "too_close_to_tell": 1}, "mean_difference": 0.0183, "mean_absolute_difference_as_percent_of_the_mean_size": 7.2, "mean_absolute_difference_in_changes_between_members_as_percent_of_their_mean_size": 63.2}, "one-shot HSE06 against r²SCAN+rVV10": {"on_each_member's_sign": {"agree": 3, "disagree": 0}, "on_each_pair's_order": {"agree": 2, "disagree": 0, "too_close_to_tell": 1}, "mean_difference": -0.073, "mean_absolute_difference_as_percent_of_the_mean_size": 25.1, "mean_absolute_difference_in_changes_between_members_as_percent_of_their_mean_size": 20.6}}}, {"quantity": "the segregation energy from the second to the top layer, in eV for each atom of the first-named dopant", "methods_and_checks": ["Single points, in VASP unless another code is named, on r²SCAN+rVV10 structures that the learned potential PET-MAD searched, at 0 K with static nuclei. One-shot HSE06 is HSE06's energy and levels on r²SCAN+rVV10's orbitals, without self-consistency. Each member is in the lowest form that was found to keep its phase and its dopants' depth, and their sites in those needn't be alike. r²SCAN+rVV10's segregation energies, against 4 estimated from annealed surfaces (Y in ZrO2 and Al2O3, Ca in MgO and Mg in Al2O3): 143% off on average (our mark is 50%), and 3 are too large in size; 4 of 4 have the right sign. This missed our marks. Their trends across dopants, and the solution energies, are unchecked. A search with twice the effort, from another seed, found a lower form, by over 0.05 eV a cell, in 3 of 35 of the dopants' depths that keep their phase. The largest gain was 1.05 eV a cell, or 70% of their mean solution energy."], "members": [{"member": "HfO2", "note": "Its record lists doubts. Both faces are grooved, as each outer plane has only half of its cations, in ridges. The layers here are equal groups of cations in order of height, so the top one is the ridge and half of the plane under it, and the second has the rest of that plane and half of the next. The middle has that one's other half, so a dopant there can lie as near a face as one in the second layer. Depths count from halfway up the ridge.", "r²SCAN+rVV10": -0.842, "r²SCAN": -0.832, "PBEsol": -0.814, "LDA": -0.838, "one-shot HSE06": -0.729}, {"member": "ZrO2", "note": "Its record lists doubts. Both faces are grooved, as each outer plane has only half of its cations, in ridges. The layers here are equal groups of cations in order of height, so the top one is the ridge and half of the plane under it, and the second has the rest of that plane and half of the next. The middle has that one's other half, so a dopant there can lie as near a face as one in the second layer. Depths count from halfway up the ridge.", "r²SCAN+rVV10": -0.668, "r²SCAN": -0.675, "PBEsol": -0.649, "LDA": -0.675, "one-shot HSE06": -0.593}, {"member": "Hf0.5Zr0.5O2", "note": "Its record lists doubts. Both faces are grooved, as each outer plane has only half of its cations, in ridges. The layers here are equal groups of cations in order of height, so the top one is the ridge and half of the plane under it, and the second has the rest of that plane and half of the next. The middle has that one's other half, so a dopant there can lie as near a face as one in the second layer. Depths count from halfway up the ridge.", "r²SCAN+rVV10": -0.792, "r²SCAN": -0.753, "PBEsol": -0.719, "LDA": -0.788, "one-shot HSE06": -0.643}], "agreement": {"margin": 0.03, "all methods": {"on_each_member's_sign": {"agree": 3, "disagree": 0}, "on_each_pair's_order": {"agree": 3, "disagree": 0}}, "r²SCAN against r²SCAN+rVV10": {"on_each_member's_sign": {"agree": 3, "disagree": 0}, "on_each_pair's_order": {"agree": 3, "disagree": 0}, "mean_difference": 0.014, "mean_absolute_difference_as_percent_of_the_mean_size": 2.4, "mean_absolute_difference_in_changes_between_members_as_percent_of_their_mean_size": 26.4}, "PBEsol against r²SCAN+rVV10": {"on_each_member's_sign": {"agree": 3, "disagree": 0}, "on_each_pair's_order": {"agree": 3, "disagree": 0}, "mean_difference": 0.04, "mean_absolute_difference_as_percent_of_the_mean_size": 5.2, "mean_absolute_difference_in_changes_between_members_as_percent_of_their_mean_size": 31.0}, "LDA against r²SCAN+rVV10": {"on_each_member's_sign": {"agree": 3, "disagree": 0}, "on_each_pair's_order": {"agree": 3, "disagree": 0}, "mean_difference": 0.000333, "mean_absolute_difference_as_percent_of_the_mean_size": 0.7, "mean_absolute_difference_in_changes_between_members_as_percent_of_their_mean_size": 6.3}, "one-shot HSE06 against r²SCAN+rVV10": {"on_each_member's_sign": {"agree": 3, "disagree": 0}, "on_each_pair's_order": {"agree": 3, "disagree": 0}, "mean_difference": 0.112, "mean_absolute_difference_as_percent_of_the_mean_size": 14.6, "mean_absolute_difference_in_changes_between_members_as_percent_of_their_mean_size": 42.5}}}, {"quantity": "the solution energy in the middle, against the dopants' and the host's own compounds, in eV for each atom of the first-named dopant", "methods_and_checks": ["Single points, in VASP unless another code is named, on r²SCAN+rVV10 structures that the learned potential PET-MAD searched, at 0 K with static nuclei. One-shot HSE06 is HSE06's energy and levels on r²SCAN+rVV10's orbitals, without self-consistency. Each member is in the lowest form that was found to keep its phase and its dopants' depth, and their sites in those needn't be alike. r²SCAN+rVV10's segregation energies, against 4 estimated from annealed surfaces (Y in ZrO2 and Al2O3, Ca in MgO and Mg in Al2O3): 143% off on average (our mark is 50%), and 3 are too large in size; 4 of 4 have the right sign. This missed our marks. Their trends across dopants, and the solution energies, are unchecked. A search with twice the effort, from another seed, found a lower form, by over 0.05 eV a cell, in 3 of 35 of the dopants' depths that keep their phase. The largest gain was 1.05 eV a cell, or 70% of their mean solution energy."], "members": [{"member": "HfO2", "note": "Its record lists doubts. Both faces are grooved, as each outer plane has only half of its cations, in ridges. The layers here are equal groups of cations in order of height, so the top one is the ridge and half of the plane under it, and the second has the rest of that plane and half of the next. The middle has that one's other half, so a dopant there can lie as near a face as one in the second layer. Depths count from halfway up the ridge.", "r²SCAN+rVV10": 0.336, "r²SCAN": 0.332, "PBEsol": 0.287, "LDA": 0.35, "one-shot HSE06": 0.397}, {"member": "ZrO2", "note": "Its record lists doubts. Both faces are grooved, as each outer plane has only half of its cations, in ridges. The layers here are equal groups of cations in order of height, so the top one is the ridge and half of the plane under it, and the second has the rest of that plane and half of the next. The middle has that one's other half, so a dopant there can lie as near a face as one in the second layer. Depths count from halfway up the ridge.", "r²SCAN+rVV10": 0.414, "r²SCAN": 0.404, "PBEsol": 0.364, "LDA": 0.447, "one-shot HSE06": 0.479}, {"member": "Hf0.5Zr0.5O2", "note": "Its record lists doubts. Both faces are grooved, as each outer plane has only half of its cations, in ridges. The layers here are equal groups of cations in order of height, so the top one is the ridge and half of the plane under it, and the second has the rest of that plane and half of the next. The middle has that one's other half, so a dopant there can lie as near a face as one in the second layer. Depths count from halfway up the ridge.", "r²SCAN+rVV10": 0.378, "r²SCAN": 0.374, "PBEsol": 0.328, "LDA": 0.392, "one-shot HSE06": 0.443}], "agreement": {"margin": 0.03, "all methods": {"on_each_member's_sign": {"agree": 3, "disagree": 0}, "on_each_pair's_order": {"agree": 2, "disagree": 0, "too_close_to_tell": 1}}, "r²SCAN against r²SCAN+rVV10": {"on_each_member's_sign": {"agree": 3, "disagree": 0}, "on_each_pair's_order": {"agree": 2, "disagree": 0, "too_close_to_tell": 1}, "mean_difference": -0.006, "mean_absolute_difference_as_percent_of_the_mean_size": 1.6, "mean_absolute_difference_in_changes_between_members_as_percent_of_their_mean_size": 7.7}, "PBEsol against r²SCAN+rVV10": {"on_each_member's_sign": {"agree": 3, "disagree": 0}, "on_each_pair's_order": {"agree": 3, "disagree": 0}, "mean_difference": -0.0497, "mean_absolute_difference_as_percent_of_the_mean_size": 13.2, "mean_absolute_difference_in_changes_between_members_as_percent_of_their_mean_size": 1.3}, "LDA against r²SCAN+rVV10": {"on_each_member's_sign": {"agree": 3, "disagree": 0}, "on_each_pair's_order": {"agree": 3, "disagree": 0}, "mean_difference": 0.0203, "mean_absolute_difference_as_percent_of_the_mean_size": 5.4, "mean_absolute_difference_in_changes_between_members_as_percent_of_their_mean_size": 24.4}, "one-shot HSE06 against r²SCAN+rVV10": {"on_each_member's_sign": {"agree": 3, "disagree": 0}, "on_each_pair's_order": {"agree": 3, "disagree": 0}, "mean_difference": 0.0637, "mean_absolute_difference_as_percent_of_the_mean_size": 16.9, "mean_absolute_difference_in_changes_between_members_as_percent_of_their_mean_size": 5.1}}}, {"quantity": "the solution energy in the top layer, against the dopants' and the host's own compounds, in eV for each atom of the first-named dopant", "methods_and_checks": ["Single points, in VASP unless another code is named, on r²SCAN+rVV10 structures that the learned potential PET-MAD searched, at 0 K with static nuclei. One-shot HSE06 is HSE06's energy and levels on r²SCAN+rVV10's orbitals, without self-consistency. Each member is in the lowest form that was found to keep its phase and its dopants' depth, and their sites in those needn't be alike. r²SCAN+rVV10's segregation energies, against 4 estimated from annealed surfaces (Y in ZrO2 and Al2O3, Ca in MgO and Mg in Al2O3): 143% off on average (our mark is 50%), and 3 are too large in size; 4 of 4 have the right sign. This missed our marks. Their trends across dopants, and the solution energies, are unchecked. A search with twice the effort, from another seed, found a lower form, by over 0.05 eV a cell, in 3 of 35 of the dopants' depths that keep their phase. The largest gain was 1.05 eV a cell, or 70% of their mean solution energy."], "members": [{"member": "HfO2", "note": "Its record lists doubts. Both faces are grooved, as each outer plane has only half of its cations, in ridges. The layers here are equal groups of cations in order of height, so the top one is the ridge and half of the plane under it, and the second has the rest of that plane and half of the next. The middle has that one's other half, so a dopant there can lie as near a face as one in the second layer. Depths count from halfway up the ridge.", "r²SCAN+rVV10": -0.761, "r²SCAN": -0.715, "PBEsol": -0.695, "LDA": -0.724, "one-shot HSE06": -0.669}, {"member": "ZrO2", "note": "Its record lists doubts. Both faces are grooved, as each outer plane has only half of its cations, in ridges. The layers here are equal groups of cations in order of height, so the top one is the ridge and half of the plane under it, and the second has the rest of that plane and half of the next. The middle has that one's other half, so a dopant there can lie as near a face as one in the second layer. Depths count from halfway up the ridge.", "r²SCAN+rVV10": -0.545, "r²SCAN": -0.507, "PBEsol": -0.49, "LDA": -0.524, "one-shot HSE06": -0.474}, {"member": "Hf0.5Zr0.5O2", "note": "Its record lists doubts. Both faces are grooved, as each outer plane has only half of its cations, in ridges. The layers here are equal groups of cations in order of height, so the top one is the ridge and half of the plane under it, and the second has the rest of that plane and half of the next. The middle has that one's other half, so a dopant there can lie as near a face as one in the second layer. Depths count from halfway up the ridge.", "r²SCAN+rVV10": -0.739, "r²SCAN": -0.66, "PBEsol": -0.614, "LDA": -0.681, "one-shot HSE06": -0.593}], "agreement": {"margin": 0.03, "all methods": {"on_each_member's_sign": {"agree": 3, "disagree": 0}, "on_each_pair's_order": {"agree": 2, "disagree": 0, "too_close_to_tell": 1}}, "r²SCAN against r²SCAN+rVV10": {"on_each_member's_sign": {"agree": 3, "disagree": 0}, "on_each_pair's_order": {"agree": 2, "disagree": 0, "too_close_to_tell": 1}, "mean_difference": 0.0543, "mean_absolute_difference_as_percent_of_the_mean_size": 8.0, "mean_absolute_difference_in_changes_between_members_as_percent_of_their_mean_size": 19.0}, "PBEsol against r²SCAN+rVV10": {"on_each_member's_sign": {"agree": 3, "disagree": 0}, "on_each_pair's_order": {"agree": 2, "disagree": 0, "too_close_to_tell": 1}, "mean_difference": 0.082, "mean_absolute_difference_as_percent_of_the_mean_size": 12.0, "mean_absolute_difference_in_changes_between_members_as_percent_of_their_mean_size": 32.4}, "LDA against r²SCAN+rVV10": {"on_each_member's_sign": {"agree": 3, "disagree": 0}, "on_each_pair's_order": {"agree": 2, "disagree": 0, "too_close_to_tell": 1}, "mean_difference": 0.0387, "mean_absolute_difference_as_percent_of_the_mean_size": 5.7, "mean_absolute_difference_in_changes_between_members_as_percent_of_their_mean_size": 17.1}, "one-shot HSE06 against r²SCAN+rVV10": {"on_each_member's_sign": {"agree": 3, "disagree": 0}, "on_each_pair's_order": {"agree": 2, "disagree": 0, "too_close_to_tell": 1}, "mean_difference": 0.103, "mean_absolute_difference_as_percent_of_the_mean_size": 15.1, "mean_absolute_difference_in_changes_between_members_as_percent_of_their_mean_size": 34.7}}}, {"quantity": "the change in the top's vacuum level over the bottom's, with the dopants in the top layer, in eV", "methods_and_checks": ["Single points, in VASP unless another code is named, on r²SCAN+rVV10 structures that the learned potential PET-MAD searched, at 0 K with static nuclei. One-shot HSE06 is HSE06's energy and levels on r²SCAN+rVV10's orbitals, without self-consistency. Each member is in the lowest form that was found to keep its phase and its dopants' depth, and their sites in those needn't be alike. It hasn't been checked against measurements. A search with twice the effort, from another seed, found a lower form, by over 0.05 eV a cell, in 3 of 35 of the dopants' depths that keep their phase. The largest gain was 1.05 eV a cell, or 70% of their mean solution energy. A doped film often has several nearly tied forms, and which is lowest can change the vacuum's step by 1 eV, or as much as its whole size."], "members": [{"member": "HfO2", "note": "Its record lists doubts. Both faces are grooved, as each outer plane has only half of its cations, in ridges. The layers here are equal groups of cations in order of height, so the top one is the ridge and half of the plane under it, and the second has the rest of that plane and half of the next. The middle has that one's other half, so a dopant there can lie as near a face as one in the second layer. Depths count from halfway up the ridge.", "r²SCAN+rVV10": -0.55, "r²SCAN": -0.55, "PBEsol": -0.49, "LDA": -0.5}, {"member": "ZrO2", "note": "Its record lists doubts. Both faces are grooved, as each outer plane has only half of its cations, in ridges. The layers here are equal groups of cations in order of height, so the top one is the ridge and half of the plane under it, and the second has the rest of that plane and half of the next. The middle has that one's other half, so a dopant there can lie as near a face as one in the second layer. Depths count from halfway up the ridge.", "r²SCAN+rVV10": -0.49, "r²SCAN": -0.49, "PBEsol": -0.45, "LDA": -0.45}, {"member": "Hf0.5Zr0.5O2", "note": "Its record lists doubts. Both faces are grooved, as each outer plane has only half of its cations, in ridges. The layers here are equal groups of cations in order of height, so the top one is the ridge and half of the plane under it, and the second has the rest of that plane and half of the next. The middle has that one's other half, so a dopant there can lie as near a face as one in the second layer. Depths count from halfway up the ridge.", "r²SCAN+rVV10": -1.36, "r²SCAN": -1.36, "PBEsol": -1.25, "LDA": -1.25}], "agreement": {"margin": 0.05, "all methods": {"on_each_member's_sign": {"agree": 3, "disagree": 0}, "on_each_pair's_order": {"agree": 2, "disagree": 0, "too_close_to_tell": 1}}, "r²SCAN against r²SCAN+rVV10": {"on_each_member's_sign": {"agree": 3, "disagree": 0}, "on_each_pair's_order": {"agree": 3, "disagree": 0}, "mean_difference": 0.0, "mean_absolute_difference_as_percent_of_the_mean_size": 0.0, "mean_absolute_difference_in_changes_between_members_as_percent_of_their_mean_size": 0.0}, "PBEsol against r²SCAN+rVV10": {"on_each_member's_sign": {"agree": 3, "disagree": 0}, "on_each_pair's_order": {"agree": 2, "disagree": 0, "too_close_to_tell": 1}, "mean_difference": 0.07, "mean_absolute_difference_as_percent_of_the_mean_size": 8.8, "mean_absolute_difference_in_changes_between_members_as_percent_of_their_mean_size": 8.0}, "LDA against r²SCAN+rVV10": {"on_each_member's_sign": {"agree": 3, "disagree": 0}, "on_each_pair's_order": {"agree": 2, "disagree": 0, "too_close_to_tell": 1}, "mean_difference": 0.0667, "mean_absolute_difference_as_percent_of_the_mean_size": 8.3, "mean_absolute_difference_in_changes_between_members_as_percent_of_their_mean_size": 8.0}}}]}